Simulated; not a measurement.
{"formula": "GdAl2", "space_group": "Fd-3m", "property": "the elastic constants, and the bulk, shear and Young's moduli", "method": {"name": "small strains, starting from the crystal as relaxed in revPBE", "program": "our DFT code", "run_in": "revPBE", "as_run": ["Our DFT code strained the relaxed crystal, in revPBE."], "in_general": "The cell is strained slightly along each independent direction, its atoms are relaxed, and the elastic constants are read from the stresses, in the ground state's own method and magnetic order. The moduli are Hill's means for a dense polycrystal at 0 K. They say how a perfect crystal gives at first, and nothing of when it yields or breaks. Our DFT code, VASP or ABINIT gives the forces and stresses, and our own scripts fit the constants to them. Outside our DFT code they also relax the atoms, and they correct VASP's stress for its cutoff."}, "notes": ["Our DFT code strained the relaxed crystal, in revPBE."], "structure": {"origin_choice": 2, "cell": {"a": 7.965}, "sites": [["Gd", "8a", 0.125, 0.125, 0.125], ["Al", "16d", 0.5, 0.5, 0.5]], "relaxed_in": "revPBE", "starting_structure": "a calculated one from the Materials Project"}, "values": {"bulk_modulus_in_GPa": 72, "shear_modulus_in_GPa": 58, "Young's_modulus_in_GPa": 138}, "notes_on_the_results": {"notes": ["Elastic constants in GPa (atoms relaxed under strains of about 2%): C₁₁ = 156, C₁₂ = 30.8, C₄₄ = 55.9.", "A polycrystal, by Hill's mean: bulk modulus 72.5 GPa, shear modulus 58.5 GPa, Young's modulus 138 GPa, Poisson's ratio 0.18."]}, "run_times": {"this_calculation": ["Our DFT code, revPBE relaxation in a fixed cell for the elastic constants, 3 runs (6 atoms, 12×12×12 k-mesh, spin-polarised): from 6 s (1 step) to 35 s (3 steps) on 16 vCPUs, summing to 63 s."]}}